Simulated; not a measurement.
{"formula": "RbNaRuO4", "space_group": "P2_1/m", "property": "Mössbauer parameters", "of": {"nucleus": "99Ru"}, "method": {"name": "r²SCAN", "program": "dft", "known_error": "In our tests its isomer shifts missed 11 measured ones by 0.06 mm/s on average, of a range of 1.9."}, "notes": ["The parameters are for atoms at rest. Velocities are for the γ ray of 89.4 keV. The coupling is eQVzz, for the excited level's tabulated quadrupole moment Q of +231 mb (Stone, IAEA, INDC(NDS)-0833, 2021).", "The hyperfine field rests on the calculated magnetic order, leaves out its orbital and dipolar parts, which can be as large, and isn't given as a value. In our tests on two oxides, with parallel spins, it was 0.9 and 2.9 times the measured one.", "The isomer shift is against Ru metal, from the density at the nucleus by a straight line that is fitted to the measured shifts of 11 sites. Four of those are complex ions, which we calculated in salts of our own choice. We haven't compared this nucleus's calculated couplings with measured ones.", "The gradients are those of the magnetic state, whose order, uneven filling of the orbitals or slight distortion can give a site a gradient or an asymmetry that the structure's symmetry forbids.", "The gradient at Ru depends on how its open d shell is filled, which spin–orbit coupling, left out here, can change. In our tests on four salts of Fe with nearly degenerate d orbitals, the splittings were mostly 1.6 to 3 times too large.", "The remaining notes are on the crystal's structure and ground state.", "r²SCAN can choose the wrong magnetic order, or give one to a crystal that really has none."], "caution": "The crystal's structure or ground state is in some doubt; see the notes after the results.", "structure": {"cell": {"a": 6.01, "b": 6.004, "c": 7.419, "beta": 106.86}, "sites": [["Rb", "2e", 0.2269, 0.25, 0.4456], ["Na", "2e", 0.3107, 0.25, 0.9621], ["Ru", "2e", 0.7666, 0.25, 0.8415], ["O", "2e", 0.9289, 0.25, 0.6771], ["O", "2e", 0.9527, 0.25, 0.0724], ["O", "4f", 0.4341, 0.5236, 0.1983]], "relaxed_in": "r²SCAN", "starting_structure": "a calculated one from the Alexandria database"}, "values": {"sites": {"Ru": {"isomer_shift_mm_per_s": 0.47, "quadrupole_coupling_mm_per_s": -0.19, "Vzz_1e21_V_per_m2": -2.44, "asymmetry": 0.79, "Vzz_axis": "at 60° to its shortest bond (to O)", "contact_hyperfine_field_T": null}}}, "ground_state": {"method": "r²SCAN", "program": "dft", "energy_above_hull_meV_per_atom": 59, "magnetic_order": "antiferromagnetic"}, "notes_on_the_results": {"notes": ["At Ru the calculation gives a contact hyperfine field of size 27.6 T.", "By Löwdin's projections, Ru's d orbitals hold 6.00 electrons, and dxy + dx²−y² − (dxz + dyz)/2 − dz² is +0.03, with z along the axis of Vzz. These counts move charge from anions to cations, so they compare only between sites with like neighbours, and to about 0.03 electron. A positive imbalance makes Vzz more positive, but uneven p orbitals, which aren't counted, often outweigh it.", "The remaining notes are on the crystal's structure and ground state.", "Without a U, the gap in r²SCAN of a compound with moments on an open d shell can be several times too narrow.", "The ground state leaves out spin–orbit coupling, which is strong on Ru, and can change or remove the moments, and with them the order and any gap."]}, "run_times": {"this_property": ["r²SCAN single point with electric field gradients (28 atoms, 72 k-points, spin-polarised): 94 s on 16 vCPUs (Intel Xeon).", "r²SCAN single point (28 atoms, 72 k-points, spin-polarised): 78 s on 16 vCPUs (Intel Xeon).", "Together these used 46 vCPU-minutes."]}}